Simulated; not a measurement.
{"formula": "Li4Y3AsS8", "space_group": "R-3m", "property": "spin–orbit splittings at the band edges", "method": {"name": "r²SCAN with spin–orbit coupling", "program": "dft", "known_error": "In our tests on 11 semiconductors with no atom heavier than tellurium, r²SCAN's split-off energies were typically 5% under the measured ones (in Carrier and Wei, arXiv:cond-mat/0403409), while its gaps are usually too narrow, and its spin splittings have had only one test against measurement (Sakano et al., arXiv:1205.3005)."}, "notes": ["The bands, and so the gap, were made self-consistent with spin–orbit coupling, with no atom moved.", "The crystal has an inversion, which with time reversal keeps every level twofold, so no band's spins are split.", "Coordinates of k are in the reciprocal axes of the conventional cell.", "The remaining notes are on the crystal's structure and ground state.", "The gap in r²SCAN is typically 20 to 30% too narrow, by our tests."], "values": {"r²SCAN_gap_without_the_coupling_eV": 2.24, "r²SCAN_gap_with_the_coupling_eV": 2.24, "valence_top_at": "zone-boundary point k = (0, 0.5, 1)", "conduction_bottom_at": "zone-boundary point k = (0.5, 0, 0.5)", "valence_spin_splitting_meV": 0, "valence_spin_splitting_coefficient_α_eV_Å": 0, "conduction_spin_splitting_meV": 0, "conduction_spin_splitting_coefficient_α_eV_Å": 0}, "structure": {"cell": {"a": 7.716, "c": 18.445}, "sites": [["Li", "3a", 0, 0, 0], ["Li", "9e", 0.5, 0, 0], ["Y", "9d", 0.5, 0, 0.5], ["As", "3b", 0, 0, 0.5], ["S", "6c", 0, 0, 0.2504], ["S", "18h", 0.1604, 0.8396, 0.582]], "relaxed_in": "r²SCAN", "starting_structure": "a calculated one from the Alexandria database"}, "ground_state": {"method": "r²SCAN", "program": "dft", "energy_above_hull_meV_per_atom": 39, "magnetic_order": "none"}, "notes_on_the_results": {"notes": ["Without the coupling, neither edge is a threefold level that lies clear of the other bands, so no split-off energy is given."]}, "run_times": {"this_property": ["r²SCAN+SOC single point with band energies (16 atoms, 3×3×3 k-mesh, with a search for the band edges over many further k-points): 7 s on 16 vCPUs (AMD EPYC)."]}}